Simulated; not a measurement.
{"formula": "NaUI4Br2", "space_group": "C2", "property": "effective masses", "method": {"name": "r²SCAN+U without spin–orbit coupling or phonons, as the bare bands' conductivity masses, averaged over each edge's carriers at 300 K", "program": "The DFT code and BoltzTraP2 26.3.1", "known_error": "We have no test on magnets or on bands as narrow as its electrons', whose masses depend strongly on the functional and the U, and whose real carriers often hop as small polarons."}, "notes": ["A carrier's mass is the harmonic mean over directions.", "The distance to the next band is the least at one k-point, among the states within 0.1 eV of the edge.", "The moments are held in their order, which a real crystal may have lost at 300 K. Another order, even of nearly the same energy, can halve or double a heavy mass.", "These masses can depend strongly on the U, and with the same U two codes differed by a quarter in one of our tests. Real carriers in such a crystal may hop as small polarons, which are left out.", "In reality an actinide's 5f bands are much changed by spin–orbit coupling and by correlation, which are left out, so the figures for any edge that is made of them are only a rough guide.", "The remaining notes are on the crystal's structure and ground state.", "The ground state's moments on uranium are the spins alone, without the orbital moments that spin–orbit coupling brings. The real moments on uranium, and their order, may be quite different, or they may vanish.", "In our tests on UO₂, CeO₂ and CeF₃, the gap in r²SCAN+U was about 1 to 3 eV too narrow (against the measured gaps in Chen and Kaltsoyannis, J. Phys. Chem. C 126, 11426, 2022; Lukens et al., Chemical Science, 2023; and Itoh et al., Journal of Luminescence, 2009).", "With spin–orbit coupling a gap in r²SCAN+U is usually too narrow, so it needn't be nearer the real one than the gap without.", "r²SCAN+U can choose the wrong magnetic order, or give one to a crystal that really has none."], "values": {"electron_mass_mₑ": 12, "electron_masses_by_direction_mₑ": {"at 2° from a": 5.5, "at 2° from the normal to the ab plane": 29, "along b": 37}, "electron_density_of_states_mass_mₑ": 9.5, "effective_density_of_conduction_states_at_300_K_per_cm3": 7.4e+20, "distance_to_the_next_conduction_band_of_its_spin_eV": 0.01, "hole_mass_mₑ": 2.9, "hole_masses_by_direction_mₑ": {"at 3° from [101]": 1.4, "along b": 4.9, "at 2° from [10−1]": 8.8}, "hole_density_of_states_mass_mₑ": 6.4, "effective_density_of_valence_states_at_300_K_per_cm3": 4.1e+20, "distance_to_the_next_valence_band_of_its_spin_eV": 0.0}, "structure": {"cell": {"a": 7.607, "b": 12.643, "c": 7.529, "beta": 111.85}, "sites": [["Na", "2a", 0, 0, 0], ["U", "2b", 0, 0.1951, 0.5], ["I", "4c", 0.2371, 0.1919, 0.2695], ["I", "4c", 0.2462, 0.0294, 0.7443], ["Br", "4c", 0.2245, 0.3444, 0.7293]], "relaxed_in": "r²SCAN+U (U = 1 eV on uranium)", "starting_structure": "a calculated one, made by putting other elements into a structure from the Materials Project or the Crystallography Open Database and relaxing it with the learned potential PET-OMat"}, "ground_state": {"method": "r²SCAN+U", "program": "dft", "energy_above_hull_meV_per_atom": 46, "magnetic_order": "antiferromagnetic"}, "notes_on_the_results": {"notes": ["The magnetic cell is twice as large as the crystal's primitive cell. That folds the bands, so the next band can be the same one, brought from another wavevector."]}, "run_times": {"this_property": ["r²SCAN+U single point with band energies, 5 runs (16 atoms, 75 k-points, spin-polarised): from 3.0 min (bands at 30 k-points) to 13 min (bands at 320 k-points) on 16 vCPUs (Intel Xeon), summing to 48 min.", "BoltzTraP2, band interpolation and Boltzmann transport (16 atoms, 18 bands, 468 irreducible k-points): 10 s on 4 vCPUs (AMD EPYC).", "Together these used 13 vCPU-hours."]}}